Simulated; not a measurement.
{"formula": "CaCuCrS3", "space_group": "P2_1/m", "property": "magnetic ground state among collinear orders", "method": {"name": "r²SCAN", "program": "dft", "known_error": "On insulators without a U in our tests, it told rightly whether a magnet has a net moment or is an antiferromagnet in 124 of 135, missed measured ordered moments by 0.4 μB on average, and gave an order to 9 of 22 that really have none. Its competing phases and elements may have used any of our builds. Put on one zero, their energies agreed within 0.13 meV per atom in nine of ten, but about one magnetic run in fifty ended in another state."}, "notes": ["The moments are spins alone, and a site's is that within a sphere whose radius is about 0.4 of its atom's shortest bond.", "A label such as S2 counts that element's sites, in the structure's order."], "caution": "Some of these results are doubtful; see the notes after them.", "values": {"magnetic_order": "antiferromagnetic", "kind_of_order_is_decided_in_this_method": true, "net_moment_μB_per_formula_unit": 0.0, "site_moments_μB": {"Cr": [2.76, -2.76], "S2": [0.08, -0.08]}, "list_of_orders": [{"order": "the ground state's order (spins opposed in none of the Cr–Cr pairs at 3.59 Å, none at 6.31 Å, all at 6.34 Å and all at 6.72 Å)", "energy_meV_per_magnetic_atom": -3.6}, {"order": "spins opposed in none of the Cr–Cr pairs at 3.59 Å, none at 6.31 Å, none at 6.34 Å and all at 6.72 Å", "energy_meV_per_magnetic_atom": -3.4}, {"order": "parallel spins", "energy_meV_per_magnetic_atom": 0}, {"order": "spins opposed in none of the Cr–Cr pairs at 3.59 Å, none at 6.31 Å, all at 6.34 Å and none at 6.72 Å", "energy_meV_per_magnetic_atom": 0.3}, {"order": "spins opposed in all of the Cr–Cr pairs at 3.59 Å, all at 6.31 Å, none at 6.34 Å and all at 6.72 Å", "energy_meV_per_magnetic_atom": 14.5}]}, "structure": {"cell": {"a": 7.368, "b": 3.668, "c": 8.228, "beta": 104.81}, "sites": [["Ca", "2e", 0.2023, 0.25, 0.2525], ["Cu", "2e", 0.0857, 0.25, 0.5904], ["Cr", "2e", 0.669, 0.25, 0.1559], ["S", "2e", 0.1151, 0.25, 0.8716], ["S", "2e", 0.554, 0.25, 0.8546], ["S", "2e", 0.7478, 0.25, 0.4676]], "relaxed_in": "r²SCAN", "starting_structure": "a calculated one from the Open Quantum Materials Database"}, "ground_state": {"method": "r²SCAN", "program": "dft", "energy_above_hull_meV_per_atom": 61}, "notes_on_the_results": {"notes": ["By their coarse meshes of k-points, the list's energies can be several meV off.", "Spins are parallel out to 6.31 Å, and opposed in all of the Cr–Cr pairs at 6.34 Å and in all at 6.72 Å. The spins form (100) layers 2.4 to 4.7 Å apart, two up and two down.", "This is the lowest state found from 11 collinear starts. The list's distances and energies, per Cr, are from rougher runs with fewer k-points, on the structure relaxed from parallel spins. With the full k-points, and relaxed only where that promised a gain, this state lies 3.6 meV per Cr below parallel spins. Relaxing this order promised next to no gain, so its structure is the one to which the parallel start relaxed. The list leaves out further states, from +15.5 up.", "Without a U, the gap in r²SCAN of a compound with moments on an open d shell can be several times too narrow."]}}